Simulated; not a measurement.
{"formula": "Zr3FeIr2", "space_group": "Cmmm", "property": "plasma frequency and Fermi velocity", "method": {"name": "r²SCAN", "program": "The DFT code and BoltzTraP2 26.3.1", "known_error": "In our tests on 28 metals, its plasma frequencies missed the measured ones by 13% in the median and were mostly too high, most of all in the magnets Fe and FeSn, at 1.7 and 2.6 times the measured."}, "notes": ["BoltzTraP2 interpolated the bands from 8120 irreducible k-points. The sums over the Fermi surface are at 300 K, without spin–orbit coupling. The plasma frequency is Drude's, unscreened. All electrons are taken to have one mean free path λ, which isn't calculated. Correlations that make electrons heavier are left out.", "These are the figures of the magnetic order that is given, and can change much with that order.", "The remaining notes are on the crystal's structure and ground state.", "r²SCAN puts the magnetic metals Cr, Fe and Co too low in energy beside many of their compounds, so one that has been made can seem unstable, most of all where that element is among its competing phases.", "r²SCAN can give a metal moments that are too large, or that the real one lacks, and can choose the wrong order."], "caution": "The crystal's structure or ground state is in some doubt; see the notes after the results.", "values": {"plasma_frequency_eV": 4.33, "rms_fermi_velocity_1e5_m_per_s": 4.46, "resistivity_times_mean_free_path_1e-16_ohm_m2": 12.7, "lowest_plasma_frequency_eV": 4.3, "highest_plasma_frequency_eV": 4.35, "resistivity_times_mean_free_path_along_best_axis_1e-16_ohm_m2": 12.2, "resistivity_times_mean_free_path_along_worst_axis_1e-16_ohm_m2": 13.0, "spin_polarisation_of_current_percent": 21}, "structure": {"cell": {"a": 4.619, "b": 13.871, "c": 6.531}, "sites": [["Zr", "4k", 0, 0, 0.247], ["Zr", "8n", 0, 0.331, 0.2445], ["Fe", "4i", 0, 0.1649, 0], ["Ir", "2b", 0.5, 0, 0], ["Ir", "2c", 0.5, 0, 0.5], ["Ir", "4j", 0, 0.1646, 0.5]], "relaxed_in": "r²SCAN", "starting_structure": "a calculated one from the Alexandria database"}, "ground_state": {"method": "r²SCAN", "program": "dft", "energy_above_hull_meV_per_atom": 78, "magnetic_order": "ferromagnetic", "kind_of_order_is_decided_in_this_method": false}, "notes_on_the_results": {"notes": ["The plasma frequency is 4.35 eV along a, 4.33 along b and 4.30 along c, with a root mean square of 4.33.", "The resistivity times λ is 12.2 × 10⁻¹⁶ Ω m² along c, 12.9 along a and 13.0 along b, with a harmonic mean of 12.7.", "The mean plasma frequency is 3.37 eV for the majority spin and 2.71 eV for the minority spin, which add in squares. In these sums the two spins have 0.37 and 0.26 states per eV and atom, with root-mean-square velocities of 4.54 and 4.34 × 10⁵ m/s. With one relaxation time, the current's spin polarisation is 21%, in favour of the majority spin.", "The remaining notes are on the crystal's structure and ground state.", "The magnetic order is undecided, since the lowest states are too close to rank with confidence."]}, "run_times": {"this_property": ["r²SCAN single point with band energies, 36 runs (12 atoms, 432 k-points, spin-polarised): from 27 s to 1.8 min (both of those: bands at 451 k-points) on 16 vCPUs, summing to 33 min.", "BoltzTraP2, band interpolation and Boltzmann transport, 5 runs (12 atoms): from 4 s (18 bands, 72 irreducible k-points) to 54 s (19 bands, 2,940 irreducible k-points) on 4 vCPUs (Intel Xeon), summing to 84 s.", "BoltzTraP2, band interpolation and Boltzmann transport (12 atoms, 20 bands, 8,120 irreducible k-points): 3.3 min on 32 vCPUs (AMD EPYC).", "Together these used 11 vCPU-hours."]}}